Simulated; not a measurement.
{"material": "amorphous Zr₀.₆Y₀.₄O₁.₈ on 4H-SiC", "family": "amorphous insulators on GaN and silicon carbide", "design": {"channel": "4H-SiC", "host": "Zr", "guest": "Y", "share": 0.4, "nitrogen": 0}, "what": "one periodic stack of amorphous Zr₀.₆Y₀.₄O₁.₈ and 4H-SiC(0001), with two interfaces", "formula": "Y14Zr21C120H24O75Si120", "method": "Quenched from the melt with the learned potential PET-MAD, and partly relaxed in r²SCAN with the channel's inner planes held. The barriers use this stack's line-up, HSE06 edges for the channel, and dielectric-dependent PBE0 edges for the vibrating glass. The channel is two mirrored halves, whose backs are capped with hydrogen and face each other across a gap.", "check_against_measurements": {"summary": "Barriers for holes were compared with 18 photoemission values from three groups, mostly of simple oxides on GaN. A change of insulator within one group's values was 0.63 eV off, against 1.03 eV for predicting no change, but among the metal oxides alone it was hardly better than predicting no change. Barriers for electrons failed the same check (1.6 eV off, no better than no change), and oxynitrides, the interface's own dipole and the other properties are unchecked.", "properties": {"barrier for holes": {"bar": "missed, with an error in a change of 0.63 eV, where 0.5 was allowed and predicting no change gives 1.03", "least_change_taken_as_resolved": "0.65 eV"}}, "failed": {"barrier for electrons": "an error in a change of 1.63 eV, against a bar of 0.50 and 1.60 for predicting no change"}}, "known_limit": "Against 12 measured cases on GaN and SiC, ten of this method's conduction edges were within about 0.8 eV, as often high as low. MgO's was about 3 eV too low, and that of an oxide of Al and Ti 1.5 eV too high. So a change in the barrier for electrons between insulators was no better than predicting none.", "caveats": ["By our own rule, a cell is partly crystallised if its cations' strongest Bragg peak is over half a perfect crystal's. Glassy ones have 0.15 to 0.4 of it, and some lie between.", "The hybrid's gaps of these glasses can miss those of real films by about 2 eV either way. Silica's is 9.9 eV against a measured 8.9 (Afanas'ev and Stesmans, 2000), and MgO's barriers on GaN are 2.3 eV for holes and 0.1 for electrons, against a measured 1.2 and 2.8 (Supardan and colleagues, 2019)."], "quench_ps": 13.8, "partly_crystallised": false, "strongest_bragg_peak_of_the_cations": 0.426, "barriers_ev": {"electrons": 0.269, "holes": 2.286}, "r2scan_gap_at_one_k_point_ev": 2.68, "largest_force_left_ev_angstrom": 0.098, "structure_from_learned_potential": {"lattice_angstrom": [[9.228, 5.328, 0.0], [-9.228, 5.328, 0.0], [0.0, 0.0, 44.79]], "sites_fractional": [["Si", 0.0012, 0.5012, 0.6115], ["Si", 0.1678, 0.833, 0.6108], ["Si", 0.0008, 0.0009, 0.6119], ["Si", 0.1627, 0.332, 0.6116], ["Si", 0.3326, 0.6681, 0.6128], ["Si", 0.3322, 0.1659, 0.6127], ["Si", 0.4986, 0.4951, 0.6118], ["Si", 0.6663, 0.8318, 0.6129], ["Si", 0.4987, 0.0005, 0.613], ["Si", 0.668, 0.3364, 0.6116], ["Si", 0.8373, 0.6683, 0.6132], ["Si", 0.8336, 0.1665, 0.6129], ["C", 0.1677, 0.6666, 0.5975], ["C", 0.3334, 0.0003, 0.5978], ["C", 0.1661, 0.1673, 0.5981], ["C", 0.3325, 0.5002, 0.599], ["C", 0.5002, 0.8335, 0.5989], ["C", 0.4995, 0.3314, 0.5975], ["C", 0.6675, 0.6652, 0.5989], ["C", 0.8325, 0.9989, 0.5986], ["C", 0.6667, 0.167, 0.5991], ["C", 0.8353, 0.5023, 0.5979], ["C", 0.0008, 0.8344, 0.5981], ["C", 0.998, 0.3332, 0.5976], ["Si", 0.167, 0.6666, 0.5555], ["Si", 0.3335, 0.0003, 0.5558], ["Si", 0.1665, 0.1667, 0.5558], ["Si", 0.3331, 0.5002, 0.5561], ["Si", 0.4999, 0.8333, 0.5562], ["Si", 0.4998, 0.3329, 0.5557], ["Si", 0.667, 0.6664, 0.5562], ["Si", 0.833, 0.9997, 0.556], ["Si", 0.6666, 0.1666, 0.5562], ["Si", 0.8336, 0.5006, 0.5558], ["Si", 0.9998, 0.8335, 0.5557], ["Si", 0.9993, 0.3331, 0.5557], ["C", 0.1667, 0.5, 0.5417], ["C", 0.3333, 0.8333, 0.5417], ["C", 0.1667, 1.0, 0.5417], ["C", 0.3333, 0.3333, 0.5417], ["C", 0.5, 0.6667, 0.5417], ["C", 0.5, 0.1667, 0.5417], ["C", 0.6667, 0.5, 0.5417], ["C", 0.8333, 0.8333, 0.5417], ["C", 0.6667, 1.0, 0.5417], ["C", 0.8333, 0.3333, 0.5417], ["C", 0.0, 0.6667, 0.5417], ["C", 0.0, 0.1667, 0.5417], ["Si", 0.1667, 0.5, 0.4994], ["Si", 0.3333, 0.8333, 0.4994], ["Si", 0.1667, 1.0, 0.4994], ["Si", 0.3333, 0.3333, 0.4994], ["Si", 0.5, 0.6667, 0.4994], ["Si", 0.5, 0.1667, 0.4994], ["Si", 0.6667, 0.5, 0.4994], ["Si", 0.8333, 0.8333, 0.4994], ["Si", 0.6667, 1.0, 0.4994], ["Si", 0.8333, 0.3333, 0.4994], ["Si", 0.0, 0.6667, 0.4994], ["Si", 0.0, 0.1667, 0.4994], ["C", 0.1667, 0.6667, 0.4853], ["C", 0.3333, 0.0, 0.4853], ["C", 0.1667, 0.1667, 0.4853], ["C", 0.3333, 0.5, 0.4853], ["C", 0.5, 0.8333, 0.4853], ["C", 0.5, 0.3333, 0.4853], ["C", 0.6667, 0.6667, 0.4853], ["C", 0.8333, 0.0, 0.4853], ["C", 0.6667, 0.1667, 0.4853], ["C", 0.8333, 0.5, 0.4853], ["C", 0.0, 0.8333, 0.4853], ["C", 0.0, 0.3333, 0.4853], ["Si", 0.1667, 0.6667, 0.4432], ["Si", 0.3333, 0.0, 0.4432], ["Si", 0.1667, 0.1667, 0.4432], ["Si", 0.3333, 0.5, 0.4432], ["Si", 0.5, 0.8333, 0.4432], ["Si", 0.5, 0.3333, 0.4432], ["Si", 0.6667, 0.6667, 0.4432], ["Si", 0.8333, 0.0, 0.4432], ["Si", 0.6667, 0.1667, 0.4432], ["Si", 0.8333, 0.5, 0.4432], ["Si", 0.0, 0.8333, 0.4432], ["Si", 0.0, 0.3333, 0.4432], ["C", 1.0, 0.5, 0.4293], ["C", 0.1667, 0.8333, 0.4293], ["C", 0.0, 0.0, 0.4293], ["C", 0.1667, 0.3333, 0.4293], ["C", 0.3333, 0.6667, 0.4293], ["C", 0.3333, 0.1667, 0.4293], ["C", 0.5, 0.5, 0.4293], ["C", 0.6667, 0.8333, 0.4293], ["C", 0.5, 1.0, 0.4293], ["C", 0.6667, 0.3333, 0.4293], ["C", 0.8333, 0.6667, 0.4293], ["C", 0.8333, 0.1667, 0.4293], ["Si", 1.0, 0.5, 0.387], ["Si", 0.1667, 0.8333, 0.387], ["Si", 0.0, 0.0, 0.387], ["Si", 0.1667, 0.3333, 0.387], ["Si", 0.3333, 0.6667, 0.387], ["Si", 0.3333, 0.1667, 0.387], ["Si", 0.5, 0.5, 0.387], ["Si", 0.6667, 0.8333, 0.387], ["Si", 0.5, 1.0, 0.387], ["Si", 0.6667, 0.3333, 0.387], ["Si", 0.8333, 0.6667, 0.387], ["Si", 0.8333, 0.1667, 0.387], ["C", 0.1667, 0.6667, 0.3729], ["C", 0.3333, 0.0, 0.3729], ["C", 0.1667, 0.1667, 0.3729], ["C", 0.3333, 0.5, 0.3729], ["C", 0.5, 0.8333, 0.3729], ["C", 0.5, 0.3333, 0.3729], ["C", 0.6667, 0.6667, 0.3729], ["C", 0.8333, 0.0, 0.3729], ["C", 0.6667, 0.1667, 0.3729], ["C", 0.8333, 0.5, 0.3729], ["C", 0.0, 0.8333, 0.3729], ["C", 0.0, 0.3333, 0.3729], ["H", 0.1667, 0.6667, 0.349], ["H", 0.3333, 0.0, 0.349], ["H", 0.1667, 0.1667, 0.349], ["H", 0.3333, 0.5, 0.349], ["H", 0.5, 0.8333, 0.349], ["H", 0.5, 0.3333, 0.349], ["H", 0.6667, 0.6667, 0.349], ["H", 0.8333, 0.0, 0.349], ["H", 0.6667, 0.1667, 0.349], ["H", 0.8333, 0.5, 0.349], ["H", 0.0, 0.8333, 0.349], ["H", 0.0, 0.3333, 0.349], ["Si", 0.0019, 0.5068, 0.0004], ["Si", 0.1688, 0.8422, 0.0001], ["Si", 0.0009, 0.0058, 0.9997], ["Si", 0.1698, 0.3359, 0.0], ["Si", 0.3321, 0.6712, 0.9984], ["Si", 0.3341, 0.1717, 0.0003], ["Si", 0.5034, 0.5041, 0.9988], ["Si", 0.6678, 0.8418, 0.9993], ["Si", 0.4983, 0.0042, 0.0007], ["Si", 0.6692, 0.3333, 0.9998], ["Si", 0.835, 0.6707, 0.9997], ["Si", 0.8346, 0.1693, 0.0022], ["C", 0.1683, 0.6731, 0.0136], ["C", 0.3341, 0.0055, 0.0143], ["C", 0.1681, 0.1706, 0.0143], ["C", 0.3354, 0.5048, 0.0127], ["C", 0.4984, 0.8362, 0.0133], ["C", 0.5024, 0.3372, 0.0135], ["C", 0.6678, 0.6725, 0.013], ["C", 0.8341, 0.0029, 0.0147], ["C", 0.6664, 0.1672, 0.0148], ["C", 0.8341, 0.5028, 0.0139], ["C", 0.0011, 0.8378, 0.0137], ["C", 0.0031, 0.3387, 0.0137], ["Si", 0.1671, 0.6679, 0.056], ["Si", 0.3333, 0.0009, 0.0565], ["Si", 0.1669, 0.1673, 0.0563], ["Si", 0.3339, 0.501, 0.0556], ["Si", 0.4996, 0.8335, 0.0559], ["Si", 0.5005, 0.3343, 0.0559], ["Si", 0.6668, 0.6677, 0.0557], ["Si", 0.8333, 0.9998, 0.0565], ["Si", 0.6662, 0.1665, 0.0566], ["Si", 0.8334, 0.5005, 0.0561], ["Si", 0.0001, 0.834, 0.056], ["Si", 0.0008, 0.3344, 0.0562], ["C", 0.1667, 0.5, 0.0701], ["C", 0.3333, 0.8333, 0.0701], ["C", 0.1667, 1.0, 0.0701], ["C", 0.3333, 0.3333, 0.0701], ["C", 0.5, 0.6667, 0.0701], ["C", 0.5, 0.1667, 0.0701], ["C", 0.6667, 0.5, 0.0701], ["C", 0.8333, 0.8333, 0.0701], ["C", 0.6667, 1.0, 0.0701], ["C", 0.8333, 0.3333, 0.0701], ["C", 0.0, 0.6667, 0.0701], ["C", 0.0, 0.1667, 0.0701], ["Si", 0.1667, 0.5, 0.1124], ["Si", 0.3333, 0.8333, 0.1124], ["Si", 0.1667, 1.0, 0.1124], ["Si", 0.3333, 0.3333, 0.1124], ["Si", 0.5, 0.6667, 0.1124], ["Si", 0.5, 0.1667, 0.1124], ["Si", 0.6667, 0.5, 0.1124], ["Si", 0.8333, 0.8333, 0.1124], ["Si", 0.6667, 1.0, 0.1124], ["Si", 0.8333, 0.3333, 0.1124], ["Si", 0.0, 0.6667, 0.1124], ["Si", 0.0, 0.1667, 0.1124], ["C", 0.1667, 0.6667, 0.1265], ["C", 0.3333, 0.0, 0.1265], ["C", 0.1667, 0.1667, 0.1265], ["C", 0.3333, 0.5, 0.1265], ["C", 0.5, 0.8333, 0.1265], ["C", 0.5, 0.3333, 0.1265], ["C", 0.6667, 0.6667, 0.1265], ["C", 0.8333, 0.0, 0.1265], ["C", 0.6667, 0.1667, 0.1265], ["C", 0.8333, 0.5, 0.1265], ["C", 0.0, 0.8333, 0.1265], ["C", 0.0, 0.3333, 0.1265], ["Si", 0.1667, 0.6667, 0.1687], ["Si", 0.3333, 0.0, 0.1687], ["Si", 0.1667, 0.1667, 0.1687], ["Si", 0.3333, 0.5, 0.1687], ["Si", 0.5, 0.8333, 0.1687], ["Si", 0.5, 0.3333, 0.1687], ["Si", 0.6667, 0.6667, 0.1687], ["Si", 0.8333, 0.0, 0.1687], ["Si", 0.6667, 0.1667, 0.1687], ["Si", 0.8333, 0.5, 0.1687], ["Si", 0.0, 0.8333, 0.1687], ["Si", 0.0, 0.3333, 0.1687], ["C", 1.0, 0.5, 0.1826], ["C", 0.1667, 0.8333, 0.1826], ["C", 0.0, 0.0, 0.1826], ["C", 0.1667, 0.3333, 0.1826], ["C", 0.3333, 0.6667, 0.1826], ["C", 0.3333, 0.1667, 0.1826], ["C", 0.5, 0.5, 0.1826], ["C", 0.6667, 0.8333, 0.1826], ["C", 0.5, 1.0, 0.1826], ["C", 0.6667, 0.3333, 0.1826], ["C", 0.8333, 0.6667, 0.1826], ["C", 0.8333, 0.1667, 0.1826], ["Si", 1.0, 0.5, 0.2249], ["Si", 0.1667, 0.8333, 0.2249], ["Si", 0.0, 0.0, 0.2249], ["Si", 0.1667, 0.3333, 0.2249], ["Si", 0.3333, 0.6667, 0.2249], ["Si", 0.3333, 0.1667, 0.2249], ["Si", 0.5, 0.5, 0.2249], ["Si", 0.6667, 0.8333, 0.2249], ["Si", 0.5, 1.0, 0.2249], ["Si", 0.6667, 0.3333, 0.2249], ["Si", 0.8333, 0.6667, 0.2249], ["Si", 0.8333, 0.1667, 0.2249], ["C", 0.1667, 0.6667, 0.2389], ["C", 0.3333, 0.0, 0.2389], ["C", 0.1667, 0.1667, 0.2389], ["C", 0.3333, 0.5, 0.2389], ["C", 0.5, 0.8333, 0.2389], ["C", 0.5, 0.3333, 0.2389], ["C", 0.6667, 0.6667, 0.2389], ["C", 0.8333, 0.0, 0.2389], ["C", 0.6667, 0.1667, 0.2389], ["C", 0.8333, 0.5, 0.2389], ["C", 0.0, 0.8333, 0.2389], ["C", 0.0, 0.3333, 0.2389], ["H", 0.1667, 0.6667, 0.2628], ["H", 0.3333, 0.0, 0.2628], ["H", 0.1667, 0.1667, 0.2628], ["H", 0.3333, 0.5, 0.2628], ["H", 0.5, 0.8333, 0.2628], ["H", 0.5, 0.3333, 0.2628], ["H", 0.6667, 0.6667, 0.2628], ["H", 0.8333, 0.0, 0.2628], ["H", 0.6667, 0.1667, 0.2628], ["H", 0.8333, 0.5, 0.2628], ["H", 0.0, 0.8333, 0.2628], ["H", 0.0, 0.3333, 0.2628], ["Zr", 0.4792, 0.9045, 0.8747], ["Zr", 0.9055, 0.1364, 0.8706], ["O", 0.6764, 0.3535, 0.6481], ["O", 0.026, 0.1098, 0.8367], ["O", 0.6624, 0.8608, 0.9627], ["O", 0.0064, 0.7144, 0.9095], ["O", 0.1977, 0.5079, 0.7628], ["O", 0.3213, 0.67, 0.6502], ["O", 0.8359, 0.669, 0.9633], ["O", 0.6631, 0.2575, 0.7023], ["O", 0.3524, 0.1392, 0.8548], ["Y", 0.6808, 0.4814, 0.9332], ["O", 0.6124, 0.273, 0.8284], ["Zr", 0.654, 0.556, 0.7418], ["O", 0.6958, 0.6767, 0.911], ["O", 0.6892, 0.5289, 0.7929], ["Y", 0.2325, 0.487, 0.8698], ["O", 0.1769, 0.9581, 0.8124], ["O", 0.0805, 0.6764, 0.7827], ["O", 0.8243, 0.1006, 0.7146], ["O", 0.1708, 0.329, 0.9629], ["O", 0.0557, 0.1517, 0.7652], ["Zr", 0.3875, 0.1074, 0.8117], ["O", 0.8216, 0.189, 0.9071], ["O", 0.2347, 0.6743, 0.7079], ["O", 0.4574, 0.2804, 0.9127], ["O", 0.7892, 0.4664, 0.7475], ["Y", 0.2735, 0.3405, 0.7449], ["O", 0.9772, 0.4163, 0.7005], ["O", 0.2767, 0.4763, 0.8194], ["Y", 0.4888, 0.2943, 0.6818], ["O", 0.3247, 0.6753, 0.9613], ["O", 0.4708, 0.3536, 0.7299], ["O", 0.9049, 0.9473, 0.8858], ["O", 0.6204, 0.8926, 0.9067], ["O", 0.1457, 0.3293, 0.6484], ["O", 0.6472, 0.7375, 0.7209], ["O", 0.3501, 0.4672, 0.9094], ["O", 0.8338, 0.1695, 0.9656], ["Zr", 0.3376, 0.8618, 0.6795], ["Y", 0.5018, 0.6737, 0.93], ["O", 0.8545, 0.6751, 0.6503], ["O", 0.4552, 0.9551, 0.8308], ["Zr", 0.1811, 0.49, 0.6801], ["O", 0.1678, 0.8286, 0.6477], ["Y", 0.055, 0.2804, 0.8052], ["O", 0.7008, 0.9834, 0.85], ["O", 0.6608, 0.8186, 0.6497], ["O", 0.9734, 0.9749, 0.7051], ["O", 0.4439, 0.7037, 0.873], ["Y", 0.0292, 0.5558, 0.7399], ["Zr", 0.1529, 0.6917, 0.9336], ["O", 0.9925, 0.3351, 0.8514], ["Zr", 0.0365, 0.8541, 0.6799], ["Zr", 0.4923, 0.5019, 0.8085], ["O", 0.5407, 0.4891, 0.8532], ["Y", 0.4277, 0.707, 0.7371], ["O", 0.1792, 0.8555, 0.9628], ["O", 0.1884, 0.0444, 0.911], ["O", 0.7199, 0.9984, 0.7693], ["O", 0.0041, 0.0023, 0.6492], ["Zr", 0.5912, 0.6531, 0.6783], ["O", 0.9996, 0.0125, 0.9638], ["O", 0.3335, 0.1681, 0.6486], ["Y", 0.9291, 0.8557, 0.929], ["O", 0.3894, 0.5514, 0.699], ["Zr", 0.6029, 0.9133, 0.8067], ["O", 0.6103, 0.7362, 0.8173], ["Zr", 0.3658, 0.0515, 0.9293], ["O", 0.3143, 0.8485, 0.9078], ["O", 0.0052, 0.5054, 0.6484], ["O", 0.7444, 0.4291, 0.8887], ["O", 0.4848, 0.9914, 0.6494], ["O", 0.235, 0.9512, 0.6985], ["Y", 0.1083, 0.9865, 0.8603], ["O", 0.4767, 0.5539, 0.7645], ["O", 0.9158, 0.7421, 0.8476], ["O", 0.0137, 0.517, 0.9633], ["O", 0.6758, 0.3246, 0.9639], ["O", 0.1004, 0.5261, 0.9042], ["Zr", 0.2289, 0.6399, 0.8018], ["O", 0.4939, 0.0134, 0.9632], ["Zr", 0.6504, 0.1113, 0.7297], ["Zr", 0.2644, 0.2726, 0.9273], ["O", 0.1433, 0.2975, 0.7039], ["O", 0.5719, 0.1533, 0.7717], ["O", 0.5411, 0.0912, 0.9031], ["O", 0.8535, 0.7985, 0.7619], ["O", 0.4959, 0.4845, 0.6486], ["Zr", 0.9748, 0.1445, 0.6791], ["O", 0.0968, 0.247, 0.9003], ["O", 0.3785, 0.285, 0.7961], ["O", 0.6743, 0.5282, 0.6951], ["O", 0.4147, 0.7899, 0.7833], ["O", 0.4937, 0.9245, 0.7148], ["Zr", 0.7232, 0.3504, 0.7876], ["O", 0.3296, 0.1697, 0.9635], ["O", 0.8447, 0.1636, 0.6493], ["O", 0.9647, 0.6691, 0.7033], ["Y", 0.9597, 0.7705, 0.7993], ["Zr", 0.8407, 0.476, 0.6793], ["Zr", 0.5511, 0.3185, 0.8685], ["O", 0.9079, 0.3563, 0.79], ["Y", 0.7004, 0.7553, 0.8653], ["O", 0.1674, 0.6434, 0.8441], ["Zr", 0.6691, 0.0483, 0.9354], ["Y", 0.9993, 0.3347, 0.9348], ["O", 0.5083, 0.5049, 0.962], ["Zr", 0.8838, 0.9848, 0.7453], ["Y", 0.962, 0.573, 0.8701]]}, "structure_after_r2scan": {"lattice_angstrom": [[9.228, 5.328, 0.0], [-9.228, 5.328, 0.0], [0.0, 0.0, 44.79]], "sites_fractional": [["Si", 0.9977, 0.4987, 0.6109], ["Si", 0.1669, 0.8307, 0.6105], ["Si", 0.001, 0.9998, 0.6122], ["Si", 0.1621, 0.3303, 0.6114], ["Si", 0.3304, 0.6644, 0.6124], ["Si", 0.3321, 0.1645, 0.6126], ["Si", 0.4991, 0.4943, 0.6115], ["Si", 0.6644, 0.8304, 0.6126], ["Si", 0.497, 0.9977, 0.6129], ["Si", 0.6678, 0.3342, 0.6115], ["Si", 0.8334, 0.6688, 0.6128], ["Si", 0.8345, 0.1644, 0.6133], ["C", 0.1661, 0.6642, 0.5974], ["C", 0.3325, 0.9986, 0.5978], ["C", 0.1659, 0.166, 0.5981], ["C", 0.3322, 0.4981, 0.5989], ["C", 0.4983, 0.8314, 0.5988], ["C", 0.4994, 0.3301, 0.5975], ["C", 0.6653, 0.6645, 0.5983], ["C", 0.8322, 0.9972, 0.5987], ["C", 0.6666, 0.1647, 0.5994], ["C", 0.8328, 0.502, 0.5978], ["C", 0.0002, 0.8331, 0.5983], ["C", 0.9974, 0.3316, 0.5975], ["Si", 0.1668, 0.6661, 0.5554], ["Si", 0.3334, 0.0, 0.5558], ["Si", 0.1664, 0.1664, 0.5559], ["Si", 0.3331, 0.4998, 0.556], ["Si", 0.4995, 0.8329, 0.5562], ["Si", 0.4998, 0.3326, 0.5557], ["Si", 0.6667, 0.6662, 0.5559], ["Si", 0.8331, 0.9995, 0.5562], ["Si", 0.6666, 0.166, 0.5564], ["Si", 0.833, 0.5007, 0.5557], ["Si", 0.9997, 0.8333, 0.5558], ["Si", 0.9991, 0.3326, 0.5557], ["C", 0.1667, 0.5, 0.5417], ["C", 0.3333, 0.8333, 0.5417], ["C", 0.1667, 1.0, 0.5417], ["C", 0.3333, 0.3333, 0.5417], ["C", 0.5, 0.6667, 0.5417], ["C", 0.5, 0.1667, 0.5417], ["C", 0.6667, 0.5, 0.5417], ["C", 0.8333, 0.8333, 0.5417], ["C", 0.6667, 1.0, 0.5417], ["C", 0.8333, 0.3333, 0.5417], ["C", 0.0, 0.6667, 0.5417], ["C", 0.0, 0.1667, 0.5417], ["Si", 0.1667, 0.5, 0.4994], ["Si", 0.3333, 0.8333, 0.4994], ["Si", 0.1667, 1.0, 0.4994], ["Si", 0.3333, 0.3333, 0.4994], ["Si", 0.5, 0.6667, 0.4994], ["Si", 0.5, 0.1667, 0.4994], ["Si", 0.6667, 0.5, 0.4994], ["Si", 0.8333, 0.8333, 0.4994], ["Si", 0.6667, 1.0, 0.4994], ["Si", 0.8333, 0.3333, 0.4994], ["Si", 0.0, 0.6667, 0.4994], ["Si", 0.0, 0.1667, 0.4994], ["C", 0.1667, 0.6667, 0.4853], ["C", 0.3333, 0.0, 0.4853], ["C", 0.1667, 0.1667, 0.4853], ["C", 0.3333, 0.5, 0.4853], ["C", 0.5, 0.8333, 0.4853], ["C", 0.5, 0.3333, 0.4853], ["C", 0.6667, 0.6667, 0.4853], ["C", 0.8333, 0.0, 0.4853], ["C", 0.6667, 0.1667, 0.4853], ["C", 0.8333, 0.5, 0.4853], ["C", 0.0, 0.8333, 0.4853], ["C", 0.0, 0.3333, 0.4853], ["Si", 0.1667, 0.6667, 0.4432], ["Si", 0.3333, 0.0, 0.4432], ["Si", 0.1667, 0.1667, 0.4432], ["Si", 0.3333, 0.5, 0.4432], ["Si", 0.5, 0.8333, 0.4432], ["Si", 0.5, 0.3333, 0.4432], ["Si", 0.6667, 0.6667, 0.4432], ["Si", 0.8333, 0.0, 0.4432], ["Si", 0.6667, 0.1667, 0.4432], ["Si", 0.8333, 0.5, 0.4432], ["Si", 0.0, 0.8333, 0.4432], ["Si", 0.0, 0.3333, 0.4432], ["C", 1.0, 0.5, 0.4293], ["C", 0.1667, 0.8333, 0.4293], ["C", 0.0, 0.0, 0.4293], ["C", 0.1667, 0.3333, 0.4293], ["C", 0.3333, 0.6667, 0.4293], ["C", 0.3333, 0.1667, 0.4293], ["C", 0.5, 0.5, 0.4293], ["C", 0.6667, 0.8333, 0.4293], ["C", 0.5, 1.0, 0.4293], ["C", 0.6667, 0.3333, 0.4293], ["C", 0.8333, 0.6667, 0.4293], ["C", 0.8333, 0.1667, 0.4293], ["Si", 1.0, 0.5, 0.387], ["Si", 0.1667, 0.8333, 0.387], ["Si", 0.0, 0.0, 0.387], ["Si", 0.1667, 0.3333, 0.387], ["Si", 0.3333, 0.6667, 0.387], ["Si", 0.3333, 0.1667, 0.387], ["Si", 0.5, 0.5, 0.387], ["Si", 0.6667, 0.8333, 0.387], ["Si", 0.5, 1.0, 0.387], ["Si", 0.6667, 0.3333, 0.387], ["Si", 0.8333, 0.6667, 0.387], ["Si", 0.8333, 0.1667, 0.387], ["C", 0.1667, 0.6667, 0.3729], ["C", 0.3333, 0.0, 0.3729], ["C", 0.1667, 0.1667, 0.3729], ["C", 0.3333, 0.5, 0.3729], ["C", 0.5, 0.8333, 0.3729], ["C", 0.5, 0.3333, 0.3729], ["C", 0.6667, 0.6667, 0.3729], ["C", 0.8333, 0.0, 0.3729], ["C", 0.6667, 0.1667, 0.3729], ["C", 0.8333, 0.5, 0.3729], ["C", 0.0, 0.8333, 0.3729], ["C", 0.0, 0.3333, 0.3729], ["H", 0.1667, 0.6667, 0.349], ["H", 0.3333, 0.0, 0.349], ["H", 0.1667, 0.1667, 0.349], ["H", 0.3333, 0.5, 0.349], ["H", 0.5, 0.8333, 0.349], ["H", 0.5, 0.3333, 0.349], ["H", 0.6667, 0.6667, 0.349], ["H", 0.8333, 0.0, 0.349], ["H", 0.6667, 0.1667, 0.349], ["H", 0.8333, 0.5, 0.349], ["H", 0.0, 0.8333, 0.349], ["H", 0.0, 0.3333, 0.349], ["Si", 0.0007, 0.503, 0.0], ["Si", 0.1681, 0.8386, 0.9997], ["Si", 0.0002, 0.003, 0.9993], ["Si", 0.1693, 0.3329, 0.9999], ["Si", 0.3319, 0.668, 0.9984], ["Si", 0.3337, 0.1684, 0.0002], ["Si", 0.5029, 0.5011, 0.9989], ["Si", 0.6674, 0.8386, 0.9992], ["Si", 0.4986, 0.0017, 0.0006], ["Si", 0.6685, 0.3308, 1.0], ["Si", 0.8342, 0.6672, 0.9995], ["Si", 0.8333, 0.1663, 0.0021], ["C", 0.1675, 0.67, 0.0133], ["C", 0.3337, 0.0024, 0.014], ["C", 0.1676, 0.1677, 0.0141], ["C", 0.3349, 0.5021, 0.0126], ["C", 0.4982, 0.8339, 0.0132], ["C", 0.5016, 0.3345, 0.0135], ["C", 0.6676, 0.6699, 0.0129], ["C", 0.8338, 0.0006, 0.0145], ["C", 0.666, 0.1651, 0.0148], ["C", 0.8339, 0.5004, 0.0139], ["C", 0.0006, 0.8352, 0.0133], ["C", 0.0024, 0.3357, 0.0134], ["Si", 0.1668, 0.6674, 0.0559], ["Si", 0.3332, 0.0003, 0.0563], ["Si", 0.1668, 0.1668, 0.0561], ["Si", 0.3338, 0.5005, 0.0556], ["Si", 0.4995, 0.8331, 0.0558], ["Si", 0.5002, 0.3337, 0.0559], ["Si", 0.6668, 0.6674, 0.0556], ["Si", 0.8332, 0.9994, 0.0563], ["Si", 0.6661, 0.1661, 0.0566], ["Si", 0.8334, 0.5001, 0.056], ["Si", 0.0, 0.8335, 0.0558], ["Si", 0.0007, 0.3339, 0.0561], ["C", 0.1667, 0.5, 0.0701], ["C", 0.3333, 0.8333, 0.0701], ["C", 0.1667, 1.0, 0.0701], ["C", 0.3333, 0.3333, 0.0701], ["C", 0.5, 0.6667, 0.0701], ["C", 0.5, 0.1667, 0.0701], ["C", 0.6667, 0.5, 0.0701], ["C", 0.8333, 0.8333, 0.0701], ["C", 0.6667, 1.0, 0.0701], ["C", 0.8333, 0.3333, 0.0701], ["C", 0.0, 0.6667, 0.0701], ["C", 0.0, 0.1667, 0.0701], ["Si", 0.1667, 0.5, 0.1124], ["Si", 0.3333, 0.8333, 0.1124], ["Si", 0.1667, 1.0, 0.1124], ["Si", 0.3333, 0.3333, 0.1124], ["Si", 0.5, 0.6667, 0.1124], ["Si", 0.5, 0.1667, 0.1124], ["Si", 0.6667, 0.5, 0.1124], ["Si", 0.8333, 0.8333, 0.1124], ["Si", 0.6667, 1.0, 0.1124], ["Si", 0.8333, 0.3333, 0.1124], ["Si", 0.0, 0.6667, 0.1124], ["Si", 0.0, 0.1667, 0.1124], ["C", 0.1667, 0.6667, 0.1265], ["C", 0.3333, 0.0, 0.1265], ["C", 0.1667, 0.1667, 0.1265], ["C", 0.3333, 0.5, 0.1265], ["C", 0.5, 0.8333, 0.1265], ["C", 0.5, 0.3333, 0.1265], ["C", 0.6667, 0.6667, 0.1265], ["C", 0.8333, 0.0, 0.1265], ["C", 0.6667, 0.1667, 0.1265], ["C", 0.8333, 0.5, 0.1265], ["C", 0.0, 0.8333, 0.1265], ["C", 0.0, 0.3333, 0.1265], ["Si", 0.1667, 0.6667, 0.1687], ["Si", 0.3333, 0.0, 0.1687], ["Si", 0.1667, 0.1667, 0.1687], ["Si", 0.3333, 0.5, 0.1687], ["Si", 0.5, 0.8333, 0.1687], ["Si", 0.5, 0.3333, 0.1687], ["Si", 0.6667, 0.6667, 0.1687], ["Si", 0.8333, 0.0, 0.1687], ["Si", 0.6667, 0.1667, 0.1687], ["Si", 0.8333, 0.5, 0.1687], ["Si", 0.0, 0.8333, 0.1687], ["Si", 0.0, 0.3333, 0.1687], ["C", 1.0, 0.5, 0.1826], ["C", 0.1667, 0.8333, 0.1826], ["C", 0.0, 0.0, 0.1826], ["C", 0.1667, 0.3333, 0.1826], ["C", 0.3333, 0.6667, 0.1826], ["C", 0.3333, 0.1667, 0.1826], ["C", 0.5, 0.5, 0.1826], ["C", 0.6667, 0.8333, 0.1826], ["C", 0.5, 1.0, 0.1826], ["C", 0.6667, 0.3333, 0.1826], ["C", 0.8333, 0.6667, 0.1826], ["C", 0.8333, 0.1667, 0.1826], ["Si", 1.0, 0.5, 0.2249], ["Si", 0.1667, 0.8333, 0.2249], ["Si", 0.0, 0.0, 0.2249], ["Si", 0.1667, 0.3333, 0.2249], ["Si", 0.3333, 0.6667, 0.2249], ["Si", 0.3333, 0.1667, 0.2249], ["Si", 0.5, 0.5, 0.2249], ["Si", 0.6667, 0.8333, 0.2249], ["Si", 0.5, 1.0, 0.2249], ["Si", 0.6667, 0.3333, 0.2249], ["Si", 0.8333, 0.6667, 0.2249], ["Si", 0.8333, 0.1667, 0.2249], ["C", 0.1667, 0.6667, 0.2389], ["C", 0.3333, 0.0, 0.2389], ["C", 0.1667, 0.1667, 0.2389], ["C", 0.3333, 0.5, 0.2389], ["C", 0.5, 0.8333, 0.2389], ["C", 0.5, 0.3333, 0.2389], ["C", 0.6667, 0.6667, 0.2389], ["C", 0.8333, 0.0, 0.2389], ["C", 0.6667, 0.1667, 0.2389], ["C", 0.8333, 0.5, 0.2389], ["C", 0.0, 0.8333, 0.2389], ["C", 0.0, 0.3333, 0.2389], ["H", 0.1667, 0.6667, 0.2628], ["H", 0.3333, 0.0, 0.2628], ["H", 0.1667, 0.1667, 0.2628], ["H", 0.3333, 0.5, 0.2628], ["H", 0.5, 0.8333, 0.2628], ["H", 0.5, 0.3333, 0.2628], ["H", 0.6667, 0.6667, 0.2628], ["H", 0.8333, 0.0, 0.2628], ["H", 0.6667, 0.1667, 0.2628], ["H", 0.8333, 0.5, 0.2628], ["H", 0.0, 0.8333, 0.2628], ["H", 0.0, 0.3333, 0.2628], ["Zr", 0.4812, 0.893, 0.8744], ["Zr", 0.9062, 0.1201, 0.8703], ["O", 0.6772, 0.3472, 0.648], ["O", 0.029, 0.0893, 0.8372], ["O", 0.6619, 0.8544, 0.9624], ["O", 0.0109, 0.7104, 0.9083], ["O", 0.1804, 0.4593, 0.7662], ["O", 0.3168, 0.6605, 0.6499], ["O", 0.8346, 0.6617, 0.963], ["O", 0.6676, 0.2378, 0.7006], ["O", 0.3518, 0.1192, 0.8548], ["Y", 0.676, 0.4723, 0.9333], ["O", 0.6101, 0.2535, 0.8283], ["Zr", 0.6639, 0.5356, 0.7416], ["O", 0.6938, 0.6666, 0.9109], ["O", 0.6888, 0.5039, 0.7917], ["Y", 0.2311, 0.4706, 0.8699], ["O", 0.1777, 0.9359, 0.8123], ["O", 0.0758, 0.641, 0.7823], ["O", 0.8327, 0.0896, 0.7153], ["O", 0.17, 0.3246, 0.9627], ["O", 0.0497, 0.1175, 0.7651], ["Zr", 0.3864, 0.0874, 0.8119], ["O", 0.822, 0.173, 0.9068], ["O", 0.2494, 0.6561, 0.7101], ["O", 0.4552, 0.2685, 0.9124], ["O", 0.7975, 0.4393, 0.7469], ["Y", 0.2808, 0.3122, 0.7472], ["O", 0.9967, 0.39, 0.6991], ["O", 0.2837, 0.4572, 0.8206], ["Y", 0.4925, 0.2871, 0.6815], ["O", 0.3247, 0.6698, 0.9611], ["O", 0.4814, 0.3354, 0.7305], ["O", 0.9044, 0.9305, 0.8855], ["O", 0.6199, 0.8817, 0.9062], ["O", 0.1492, 0.3272, 0.6483], ["O", 0.6747, 0.7323, 0.7198], ["O", 0.3507, 0.4555, 0.9095], ["O", 0.8306, 0.1643, 0.9654], ["Zr", 0.3395, 0.8453, 0.6789], ["Y", 0.4988, 0.6639, 0.9299], ["O", 0.8368, 0.6835, 0.6503], ["O", 0.454, 0.936, 0.83], ["Zr", 0.2173, 0.4823, 0.6818], ["O", 0.1666, 0.8214, 0.6473], ["Y", 0.0578, 0.2558, 0.8043], ["O", 0.7016, 0.9669, 0.8491], ["O", 0.6571, 0.8147, 0.6493], ["O", 0.9783, 0.9634, 0.7044], ["O", 0.443, 0.6909, 0.8727], ["Y", 0.0392, 0.5328, 0.7386], ["Zr", 0.1536, 0.6837, 0.9338], ["O", 0.9957, 0.3154, 0.8503], ["Zr", 0.0369, 0.8387, 0.68], ["Zr", 0.4969, 0.4845, 0.8083], ["O", 0.5445, 0.4688, 0.8528], ["Y", 0.4607, 0.707, 0.7362], ["O", 0.1783, 0.849, 0.9623], ["O", 0.1883, 0.0344, 0.9111], ["O", 0.6995, 0.949, 0.7659], ["O", 0.0074, 0.0012, 0.6494], ["Zr", 0.6326, 0.6548, 0.676], ["O", 0.999, 0.0083, 0.9633], ["O", 0.3356, 0.1659, 0.6485], ["Y", 0.9288, 0.8461, 0.9295], ["O", 0.4223, 0.5541, 0.6982], ["Zr", 0.5991, 0.8916, 0.806], ["O", 0.6096, 0.7158, 0.8169], ["Zr", 0.3661, 0.0432, 0.9292], ["O", 0.3159, 0.8393, 0.9076], ["O", 0.9922, 0.499, 0.6473], ["O", 0.7457, 0.4152, 0.8894], ["O", 0.4802, 0.9839, 0.6494], ["O", 0.2334, 0.9281, 0.6992], ["Y", 0.1062, 0.9642, 0.8607], ["O", 0.4833, 0.5374, 0.7637], ["O", 0.9142, 0.7239, 0.8468], ["O", 0.012, 0.5098, 0.9629], ["O", 0.6743, 0.3209, 0.9641], ["O", 0.1006, 0.5166, 0.9042], ["Zr", 0.2285, 0.6103, 0.8017], ["O", 0.4951, 0.0083, 0.963], ["Zr", 0.6559, 0.0953, 0.729], ["Zr", 0.2615, 0.2608, 0.9277], ["O", 0.174, 0.2851, 0.7036], ["O", 0.5683, 0.1272, 0.7713], ["O", 0.5416, 0.0822, 0.9021], ["O", 0.8626, 0.7696, 0.7606], ["O", 0.5031, 0.4856, 0.6484], ["Zr", 0.9841, 0.1454, 0.6798], ["O", 0.0955, 0.2359, 0.9004], ["O", 0.3746, 0.2644, 0.7948], ["O", 0.6879, 0.5091, 0.6956], ["O", 0.4105, 0.7623, 0.7829], ["O", 0.5024, 0.9123, 0.7124], ["Zr", 0.7202, 0.3215, 0.7872], ["O", 0.3299, 0.1635, 0.9633], ["O", 0.8507, 0.1623, 0.6497], ["O", 0.9743, 0.6454, 0.7008], ["Y", 0.9673, 0.7486, 0.7989], ["Zr", 0.8445, 0.442, 0.68], ["Zr", 0.5535, 0.2981, 0.8691], ["O", 0.8856, 0.2965, 0.7904], ["Y", 0.7005, 0.7399, 0.8652], ["O", 0.1621, 0.6203, 0.8433], ["Zr", 0.6689, 0.0368, 0.9355], ["Y", 0.997, 0.3251, 0.9346], ["O", 0.5084, 0.5005, 0.9621], ["Zr", 0.8796, 0.9527, 0.744], ["Y", 0.962, 0.5611, 0.8704]]}, "definitions": "The barrier for holes is the channel's valence edge less the insulator's, and that for electrons is the insulator's conduction edge less the channel's. By our own rule, the glass's valence edge passes over one filled level for every 20 anions, which in oxides usually puts it 0.2 to 0.7 eV under the highest, and with nitrogen can put it further. Its conduction edge passes over up to as many empty levels that are spread over fewer than ten atoms.", "run_times": ["r²SCAN and HSE06 on the channel's crystal (8 atoms): 8 s on 16 vCPUs (Intel Xeon).", "melt, quench and vibrations of the glass with PET-MAD, 6 runs (98 atoms): 1,517 to 1,562 s each on 4 vCPUs (AMD EPYC).", "r²SCAN relaxation of the glass in the DFT code, 6 runs (98 atoms): 111 to 409 s each on 16 vCPUs (AMD EPYC).", "levels of the glass in the DFT code, once with HSE06 and twice with dielectric-dependent PBE0, 6 runs (98 atoms): 197 to 481 s each on 16 vCPUs (AMD EPYC, Intel Xeon).", "melt and quench of the insulator on the channel with PET-MAD, 10 runs (278 atoms): 1,093 to 1,462 s each on 16 vCPUs (AMD EPYC).", "r²SCAN relaxation of the stack in the DFT code, 10 runs (374 atoms): 188 to 637 s each on 16 vCPUs (AMD EPYC, Intel Xeon)."]}